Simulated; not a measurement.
{"formula": "Bi3O4Cl", "space_group": "C2/c", "property": "the gap, split-off energies, and Rashba and valley splittings of an insulator", "method": {"name": "a study of the band edges with spin–orbit coupling, starting from the crystal as relaxed in r²SCAN", "program": "dft", "settings": {"functional": "r2SCAN"}, "run_in": "r²SCAN with spin–orbit coupling", "as_run": ["The DFT code calculated the crystal again in r²SCAN with spin–orbit coupling, self-consistently and with no atom moved."], "in_general": "The DFT code finds the band edges self-consistently with spin–orbit coupling, on the ground state's structure. A Rashba or other linear coefficient is half the slope at which the spins' branches part, from where time reversal joins them. In r²SCAN, split-off energies lie typically 5% under the measurements in Carrier and Wei (arXiv:cond-mat/0403409). One giant Rashba splitting matches Sakano's photoemission (arXiv:1205.3005). The gaps are too narrow. The DFT code gives the levels and spins. Our own scripts take their differences and slopes, and take the crystal field out of a split-off energy by Hopfield's model."}, "notes": ["The DFT code calculated the crystal again in r²SCAN with spin–orbit coupling, self-consistently and with no atom moved.", "The crystal has an inversion, which with time reversal keeps every level twofold, so no band's spins are split."], "values": {"band_gap_with_spin–orbit_coupling_in_r²SCAN_in_eV": 2.75, "split-off_energy_of_the_valence_edge_in_r²SCAN_in_eV": null, "spin_splitting_at_the_valence_edge_in_r²SCAN_in_meV": 0, "linear_coefficient_of_the_valence_edge's_spin_splitting_in_r²SCAN_in_eV_Å": 0, "share_of_Rashba's_pattern_in_the_valence_edge's_spins_in_r²SCAN_in_%": 0, "share_of_the_valence_edge's_spins_on_one_axis_in_r²SCAN_in_%": null, "overall_share_of_the_valence_edge's_spins_on_one_axis_in_r²SCAN_in_%": null, "split-off_energy_of_the_conduction_edge_in_r²SCAN_in_eV": null, "spin_splitting_at_the_conduction_edge_in_r²SCAN_in_meV": 0, "linear_coefficient_of_the_conduction_edge's_spin_splitting_in_r²SCAN_in_eV_Å": 0, "share_of_Rashba's_pattern_in_the_conduction_edge's_spins_in_r²SCAN_in_%": 0, "share_of_the_conduction_edge's_spins_on_one_axis_in_r²SCAN_in_%": null, "overall_share_of_the_conduction_edge's_spins_on_one_axis_in_r²SCAN_in_%": null, "valley_splitting_of_the_valence_edge_in_r²SCAN_in_meV": 0}, "structure": {"cell": {"a": 19.452, "b": 5.692, "c": 5.73, "beta": 105.69}, "sites": [["Bi", "4e", 0, 0.704, 0.25], ["Bi", "8f", 0.1455, 0.2051, 0.4365], ["O", "8f", 0.0648, 0.4312, 0.4829], ["O", "8f", 0.0927, 0.039, 0.1082], ["Cl", "4c", 0.25, 0.25, 0]], "relaxed_in": "r²SCAN", "starting_structure": "a measured one from the Crystallography Open Database"}, "notes_on_the_results": {"notes": ["Band gap with the coupling: 2.75 eV, indirect, from a point near k = (0.17, 0.5, 0) to the zone-boundary point k = (1, 0, 0), against 3.00 eV without it. At the conduction edge's k-point the direct gap is only 60 meV wider. Here k is in the reciprocal axes of the conventional cell.", "Without the coupling, neither edge is a threefold level that lies clear of the other bands, so no split-off energy is given."]}, "run_times": {"this_calculation": ["r²SCAN+SOC single point with band energies (16 atoms, 36 k-points, with a search for the band edges over many further k-points): 17 s on 16 vCPUs (AMD EPYC)."]}}